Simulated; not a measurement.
{"formula": "Ni12GaSn3", "space_group": "P4/mmm", "property": "magnetocrystalline anisotropy and orbital moments", "method": {"name": "r²SCAN with spin–orbit coupling, in the projected form, by second variation, summed by tetrahedra, without the spins' canting", "program": "dft", "known_error": "On 20 ferromagnetic metals in our tests, given their measured structures and orders, it had the measured easy direction for 16 and the anisotropy constant within a factor of two for 10, but another order can reverse its sign. r²SCAN has no unique form for spins that can tilt. On 60 random magnets with small cells, in the DFT code but with smearing, older PAW data and coarser k-meshes, the spin–orbit part in its multicollinear form, which we trust less, differed from the projected form's by a median of 21%, and had the other sign for 6."}, "notes": ["The anisotropy is for 0 K, and includes the dipolar energy. We haven't tested the orbital moments against measurements.", "An element's sites are numbered as they come in the structure."], "caution": "Some of these results are doubtful; see the notes after them.", "structure": {"cell": {"a": 3.662, "c": 14.536}, "sites": [["Ni", "1a", 0, 0, 0], ["Ni", "1b", 0, 0, 0.5], ["Ni", "2g", 0, 0, 0.2447], ["Ni", "4i", 0, 0.5, 0.1155], ["Ni", "4i", 0, 0.5, 0.3721], ["Ga", "1c", 0.5, 0.5, 0], ["Sn", "1d", 0.5, 0.5, 0.5], ["Sn", "2h", 0.5, 0.5, 0.244]], "relaxed_in": "r²SCAN", "starting_structure": "a calculated one from the Alexandria database"}, "values": {"anisotropy_constant_MJ_per_m3": -0.058, "anisotropy_energy_meV_per_magnetic_atom": -0.014, "easy_plane_at_right_angles_to": "c", "direction_is_clear_of_the_k_point_error": false, "spin_magnetisation_T": 0.09, "orbital_moments_μB": {"spins along c": {"Ni1": 0.025, "Ni2": -0.001, "Ni3": 0.0, "Ni4": 0.021, "Ni5": 0.005}, "spins along a": {"Ni1": 0.037, "Ni2": 0.002, "Ni3": 0.006, "Ni4": 0.018, "Ni5": 0.001}}}, "ground_state": {"method": "r²SCAN", "program": "dft", "energy_above_hull_meV_per_atom": 8, "magnetic_order": "ferromagnetic", "kind_of_order_is_decided_in_this_method": false}, "notes_on_the_results": {"notes": ["Spin–orbit coupling is added to the collinear state by second variation. In r²SCAN the spin moments within atomic spheres are Ni1 0.50, Ni3 0.06, Ni4 0.28 μB.", "The spins come out lying in the plane at right angles to c. Along c they cost 0.0141 meV per magnetic atom more, so K = −0.058 MJ/m³, to within about 0.036 from the k-points and how they are summed. K is too near its error, so which direction is easier isn't settled.", "In meV per magnetic atom, the energy along a less that along c is made of −0.0119 from spin–orbit coupling in second variation with smearing, −0.0015 from removing the smearing and −0.0007 from the dipolar fields between the atoms (without a sample's shape). Half the change in each element's spin–orbit energy is Ni −0.0143, Ga +0.0000, Sn +0.0024. That splits what two elements cause together equally between them, and would add up to the first part if second order were exact.", "Orbital moments are means over a site's atoms, projected on orthogonalised (Löwdin) atomic orbitals, in second variation, and positive where parallel to the atom's spin.", "The anisotropy field 2|K|/M would be 1.65 T, but no field, magnetic hardness or energy product is given as a value, since K's sign isn't settled.", "The dipolar part is summed over the spin density of the run without spin–orbit coupling. It leaves out each atom's field on itself, taking an atom to be all the points that lie nearest to it.", "In its projected form, r²SCAN sees the spin density only along the direction that is being tested, so a tilt of the spins away from that direction has no exchange field. Symmetry lets the spins cant when they lie along some of these directions. The projected form leaves out the energy of that canting, which can exceed the whole anisotropy, and reverse its sign.", "The finest k-mesh has 1,600 points. The directions' energies are summed on it by tetrahedra, which have no smearing but converge more slowly with the k-mesh. The density, the spin and orbital moments and the elements' shares have a Gaussian smearing of 0.1 eV. The PAW data and the cutoff, of 528 eV, are the defaults of the DFT code.", "The remaining notes are on the crystal's structure and ground state.", "The magnetic order is undecided, since the lowest states are too close to rank with confidence. DFT often gives a metal weak moments that the real one lacks, so this one's may not be real."]}, "run_times": {"this_property": ["r²SCAN single point (16 atoms, 200 k-points, spin-polarised): 23 s on 8 vCPUs (Intel Xeon).", "NumPy and SciPy, dipolar sum over the spin density: 6 s on 8 vCPUs (Intel Xeon).", "r²SCAN single point with force-theorem magnetic anisotropy, continued from the converged state (16 atoms, 200 k-points, 1,600-point k-mesh for the non-self-consistent bands, spin-polarised): 2.8 min on 8 vCPUs (Intel Xeon).", "Together these used 26 vCPU-minutes."]}}